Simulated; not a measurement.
{"formula": "TaAl5", "space_group": "P6_322", "property": "optical response and colour of a metal", "method": {"name": "r²SCAN", "program": "dft", "known_error": "In our tests on 21 metals, its reflectance near 633 nm missed the measured one by 4 percentage points in the median, but by 19 to 28 in copper, TiN and AuAl₂, and in an earlier test by 38 in VN."}, "notes": ["The spectrum is that of independent particles, without local fields or spin–orbit coupling. The free electrons' damping isn't calculated, but taken as 0.1 eV. The transitions between bands are smeared by 0.1 eV, and their lifetimes, which would smooth peaks and dips, are left out.", "A reflectance is a flat surface's at normal incidence, and the colour is that of its mirror reflection in daylight. They and ε are means over polarisations. The film is free-standing and has that mean ε, and the sunlight is AM1.5G. The sphere is far smaller than the wavelength, and a value for a range is a mean over photon energy. The dip is the lowest clear local minimum from 390 to 750 nm, and its place is only rough.", "The lowest plasmon is taken as the first energy at which ε₁ rises through zero with an ε₂ under 2, or under 5 if that zero is sharp. The strongest peak of energy loss can lie far higher. Over 8 eV ε₁ often grazes zero, so the plasmon can be many eV wide, and another zero could have counted. Its energy hasn't been tested against measurement."], "values": {"unscreened_plasma_energy_of_free_electrons_eV": 3.85, "least_unscreened_plasma_energy_over_polarisations_eV": 3.7, "polarisation_of_plasmon_and_onset": "along c", "lowest_plasmon_eV": 17.57, "interband_onset_eV": null, "reflectance_percent": {"450 nm": 58, "550 nm": 56, "633 nm": 56, "650 nm": 57}, "permittivity_at_633_nm": {"ε1": 6.6, "ε2": 28}, "dip_in_reflectance": {"wavelength_nm": 600, "reflectance_percent": 54}, "interband_ε2": {"0.5 eV": 60, "0.75 eV": 39, "1 eV": 32, "1.25 eV": 31, "1.5 eV": 31, "2 eV": 27, "3 eV": 27, "5 eV": 13}, "colour_CIELAB": {"L*": 80, "a*": -1, "b*": -2, "C*": 2}, "sunlight_absorbed_by_an_opaque_piece_percent": 41, "daylight_through_a_10_nm_film_percent": 15, "width_of_hyperbolic_range_eV": 0.0, "absorption_of_a_small_sphere_in_water_um2_per_um3": {"400 to 700 nm": 8.3, "700 to 1350 nm": 3.8}, "mean_interband_ε2_from_800_to_2500_nm": 36}, "structure": {"cell": {"a": 4.964, "c": 8.964}, "sites": [["Ta", "2c", "1/3", "2/3", 0.25], ["Al", "2b", 0, 0, 0.25], ["Al", "2d", "1/3", "2/3", 0.75], ["Al", "6g", 0.664, 0, 0]], "relaxed_in": "r²SCAN", "starting_structure": "a calculated one from the Alexandria database"}, "ground_state": {"method": "r²SCAN", "program": "dft", "energy_above_hull_meV_per_atom": 61, "magnetic_order": "none"}, "notes_on_the_results": {"notes": ["The free electrons' plasma energy is 3.85 eV (3.7 across c and 4.1 along c). The plasmon is given for light polarised along c, where the crystal conducts best. That polarisation's ε₁ first rises through zero at 0.79 eV, but with an ε₂ of 43 that is too damped to count as a plasmon. The lowest zero that is sharp, or has little loss, is the plasmon at 17.57 eV.", "For light polarised along c, the ε₂ of the transitions between bands is already over 1 at 0.3 eV, the lowest energy that is looked at, so no onset is given. A clear window, in which it stays under 1 just above the plasmon, is looked for only where the plasmon lies under 5 eV.", "At 633 nm, depending on the polarisation, it reflects 55% across c and 58% along c, a contrast of 3 points.", "The absorption of a small sphere of it in water has no strong, clear peak between 0.5 and 5 eV, but rises to 30 μm² per μm³ by 5 eV. The sphere's plasmon needs ε₁ near −3.5 and a small ε₂.", "From 0.80 eV to 0.91 eV, ε₁ is negative for one polarisation and positive for another, and that is the widest of several such stretches. But to count as hyperbolic it has to be larger in size than ε₂ in both, and no such range is 0.05 eV wide. Within that stretch it comes nearest at 0.86 eV, where ε is −2.9 + 35i across c and 3.6 + 42i along c."]}, "run_times": {"this_property": ["r²SCAN single point with independent-particle optics (12 atoms, 405 k-points, 98 bands, k·p interpolation between the k-points): 65 s on 4 vCPUs (AMD EPYC)."]}}